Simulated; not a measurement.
{"formula": "Ni12Pt2Ge7", "space_group": "P-6", "property": "plasma frequency and Fermi velocity", "method": {"name": "r²SCAN", "program": "The DFT code and BoltzTraP2 26.3.1", "known_error": "In our tests on 28 metals, its plasma frequencies missed the measured ones by 13% in the median and were mostly too high, most of all in the magnets Fe and FeSn, at 1.7 and 2.6 times the measured."}, "notes": ["BoltzTraP2 interpolated the bands from 667 irreducible k-points. The sums over the Fermi surface are at 300 K, without spin–orbit coupling. The plasma frequency is Drude's, unscreened. All electrons are taken to have one mean free path λ, which isn't calculated. Correlations that make electrons heavier are left out."], "structure": {"cell": {"a": 10.087, "c": 2.913}, "sites": [["Ni", "3j", 0.1193, 0.4112, 0], ["Ni", "3j", 0.409, 0.2446, 0], ["Ni", "3k", 0.0479, 0.7908, 0.5], ["Ni", "3k", 0.5145, 0.1007, 0.5], ["Pt", "1a", 0, 0, 0], ["Pt", "1d", "1/3", "2/3", 0.5], ["Ge", "1e", "2/3", "1/3", 0], ["Ge", "3j", 0.0868, 0.624, 0], ["Ge", "3k", 0.2468, 0.0426, 0.5]], "relaxed_in": "r²SCAN", "starting_structure": "a calculated one from the Alexandria database"}, "values": {"plasma_frequency_eV": 3.97, "rms_fermi_velocity_1e5_m_per_s": 4.56, "resistivity_times_mean_free_path_1e-16_ohm_m2": 14.9, "lowest_plasma_frequency_eV": 3.68, "highest_plasma_frequency_eV": 4.5, "resistivity_times_mean_free_path_along_best_axis_1e-16_ohm_m2": 10.2, "resistivity_times_mean_free_path_along_worst_axis_1e-16_ohm_m2": 19.3}, "ground_state": {"method": "r²SCAN", "program": "dft", "energy_above_hull_meV_per_atom": 50, "magnetic_order": "none"}, "notes_on_the_results": {"notes": ["The plasma frequency is 3.68 eV in the ab plane and 4.50 along c, with a root mean square of 3.97. On their own k-mesh, these sums have 0.36 states per eV and atom at the Fermi level.", "The resistivity times λ is 19.3 × 10⁻¹⁶ Ω m² in the ab plane and 10.2 along c, with a harmonic mean of 14.9."]}, "run_times": {"this_property": ["r²SCAN single point with band energies, 8 runs (21 atoms, 224 k-points): from 31 s (bands at 45 k-points) to 3.5 min (bands at 320 k-points) on 16 vCPUs (Intel Xeon), summing to 16 min.", "BoltzTraP2, band interpolation and Boltzmann transport, 4 runs (21 atoms, 12 bands): from 5 s (108 irreducible k-points) to 7 s (667 irreducible k-points) on 4 vCPUs (AMD EPYC), summing to 23 s.", "Together these used 4.4 vCPU-hours."]}}